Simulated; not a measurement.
{"formula": "MnNiSb", "space_group": "F-43m", "property": "relaxed structure and ground state", "method": {"name": "optB88-vdW", "program": "VASP 6.6.1", "in_general": "The crystal is relaxed with density functional theory in VASP, a plane-wave PAW code, using optB88-vdW, a nonlocal van der Waals functional, with spin. DFT starts from a learned potential's guess (PET-MAD or PET-OMat) where that lies near the starting structure, and from the starting structure too where the guess goes far. A few collinear magnetic orders are tried wherever a moment survives, and the relaxation keeps the starting symmetry unless such an order lowers it. All this is at 0 K, for perfectly ordered crystals, without zero-point energy, spin–orbit coupling or a Hubbard U. VASP gives the energies, forces and stresses, and our own optimiser moves the atoms and the cell, with the stress corrected for the finite cutoff.", "caveats": ["This functional's exchange is a GGA's, which makes a magnetic insulator's gap far too narrow, or closes it. In our test rev-vdW-DF2 gave NiCl₂ 1.0 eV, where HSE06 gave 4.2."]}, "notes": ["This functional's exchange is a GGA's, which makes a magnetic insulator's gap far too narrow, or closes it. In our test rev-vdW-DF2 gave NiCl₂ 1.0 eV, where HSE06 gave 4.2."], "structure": {"cell": {"a": 5.908}, "sites": [["Mn", "4a", 0, 0, 0], ["Ni", "4c", 0.25, 0.25, 0.25], ["Sb", "4b", 0.5, 0.5, 0.5]], "relaxed_in": "optB88-vdW", "starting_structure": "a measured one from the Crystallography Open Database", "before_relaxation": {"space_group": "F-43m", "cell": {"a": 5.927}, "sites": [["Mn", "4a", 0, 0, 0], ["Ni", "4c", 0.25, 0.25, 0.25], ["Sb", "4b", 0.5, 0.5, 0.5]]}}, "values": {"volume_Å3_per_atom": 17.18, "density_g_per_cm3": 7.58, "formation_energy_eV_per_atom": -0.165, "band_gap_eV": 0.0, "magnetic_order": "ferromagnetic", "net_spin_moment_μB_per_formula_unit": 4.0, "largest_atomic_spin_moment_μB": 3.61}, "measured": ["Measured at an unlisted temperature: a = 5.927 Å (Otto et al., Journal of Physics: Condensed Matter 1, 2341, 1989; COD 1538915). The relaxed volume is 1.0% smaller."], "notes_on_the_results": {"notes": ["Relaxed MnNiSb: space group F-43m, 3 atoms in the primitive cell, 17.18 Å³ per atom, 7.58 g/cm³", "Neighbours: Mn has 4 Ni at 2.56 Å and 6 Sb at 2.95 Å. Ni has 4 Mn at 2.56 Å and 4 Sb at 2.56 Å. Sb has 4 Ni at 2.56 Å and 6 Mn at 2.95 Å.", "Formation energy: −0.165 eV per atom, from antiferromagnetic γ-Mn (space group I4/mmm, not its usual form), ferromagnetic fcc Ni (space group Fm-3m) and rhombohedral Sb (space group R-3m).", "Magnetism: ferromagnetic, with a net moment of 4.00 μB per formula unit (μ₀M = 0.904 T). The moments within atomic spheres, whose radii are about 0.4 of each atom's shortest bond and so grow with it, are Mn 3.61, Ni 0.28, Sb −0.04 μB.", "This is the lowest state found from five collinear starts. On the structure relaxed from parallel spins, rougher runs with fewer k-points give the states these energies in meV per Mn, by the share of Mn–Mn pairs that are opposed: parallel, 0; 1/4 at 4.18 Å and half at 5.91 Å, +93; 2/3 at 4.18 Å and none at 5.91 Å, +166; 2/3 at 4.18 Å and 1/3 at 5.91 Å, +203. With each relaxed and with the full k-points, the best other state of short period lies 171 meV per Mn higher. An order that turns over less often, as with two layers up and two down, or unevenly, as with one spin in four, lies closer to parallel spins, at +93 meV per Mn in the rougher runs, but isn't counted as the best other state. The list leaves out further states, from +219 up.", "Band gap (optB88-vdW): none, so it is a metal. The density of states at the Fermi level, averaged over about 0.1 eV, is 0.25 per eV per atom. Its spin polarisation is 100%, in favour of the majority spin. It is a half-metal: the minority spin has a gap of 0.49 eV, with the Fermi level 0.19 eV above the gap's lower edge."]}, "run_times": {"this_calculation": ["VASP, optB88-vdW single point, 8 runs (spin-polarised): from 26 s (3 atoms, 432 k-points, light settings) to 8.1 min (12 atoms, 128 k-points, light settings) on 16 vCPUs, summing to 19 min.", "The learned potential PET-OMat, finite-difference Hessian to precondition DFT's relaxation, 3 runs: from 8 s to 14 s (both of those: 3 atoms) on 4 vCPUs (Intel Xeon), summing to 33 s.", "VASP, optB88-vdW relaxation, 3 runs (spin-polarised): from 82 s (3 atoms, 7×7×7 k-mesh, 2 steps) to 6.7 min (3 atoms, 13×13×13 k-mesh, 6 steps) on 16 vCPUs, summing to 11 min.", "VASP, optB88-vdW single point with band energies (3 atoms, 13×13×13 k-mesh, bands at 129 k-points, spin-polarised): 2.1 min on 16 vCPUs (AMD EPYC).", "Together these used 8.8 vCPU-hours."]}}